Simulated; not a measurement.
{"formula": "Mn4P6ON12", "space_group": "I-43m", "property": "band gap and magnetic moments under pressure", "method": {"name": "r²SCAN, from cells of slightly less and more volume with the shape and atoms relaxed, at 0 K", "program": "dft", "known_error": "In our tests of r²SCAN on nine mostly stiff crystals without moments, the gap's dE/d ln V was on average 1.0 eV from the measured one and its dE/dP 7 meV per GPa, though a soft crystal's error per GPa can be many times that, and those tests say nothing of a magnet's slopes."}, "notes": ["The remaining notes are on the crystal's structure and ground state.", "r²SCAN can choose the wrong magnetic order, or give one to a crystal that really has none."], "caution": "Some of these results are doubtful; see the notes after them.", "values": {"gap_slope_with_pressure_meV_per_GPa": null, "gap_slope_with_log_volume_eV": null, "least_direct_gap_slope_with_log_volume_eV": null, "log_moment_slope_with_log_volume": 0.14, "hydrostatic_bulk_modulus_GPa": 158}, "structure": {"cell": {"a": 8.143}, "sites": [["Mn", "8c", 0.1473, 0.1473, 0.1473], ["P", "12d", 0.25, 0.5, 0], ["O", "2a", 0, 0, 0], ["N", "24g", 0.1398, 0.1398, 0.4082]], "relaxed_in": "r²SCAN", "starting_structure": "a guess, made by putting other elements into another crystal's structure, and relaxing or resizing it with learned potentials"}, "ground_state": {"method": "r²SCAN", "program": "dft", "energy_above_hull_meV_per_atom": 0, "band_gap_eV": 3.04, "magnetic_order": "antiferromagnetic"}, "notes_on_the_results": {"notes": ["With 2% less and more volume (steps of 0.02 in ln V), and the shape and atoms relaxed, in the same magnetic order, the pressure changes by +3.28 and −3.04 GPa, which is a bulk modulus of 158 GPa.", "The r²SCAN gap changes by −24 meV when squeezed and by +6 meV when stretched. Those make no single slope. The squeezed side alone gives a dE/d ln V of 1.22 eV and the stretched side 0.32, and neither counts as a result.", "The least direct gap changes by −24 meV when squeezed and by +8 meV when stretched. Those make no single slope. The squeezed side alone gives a dE/d ln V of 1.22 eV and the stretched side 0.38, and neither counts as a result.", "The integral of the spin density's size, which is 0.84 μB per atom, changes by −0.30% when squeezed and by +0.27% when stretched, so d ln m/d ln V is 0.14.", "The remaining notes are on the crystal's structure and ground state.", "In its magnetic order, a distortion strains the crystal by up to 0.4% and shifts atoms by up to 0.02 Å, which is averaged out in the structure that is given.", "Without a U, the gap in r²SCAN of a compound with moments on an open d shell can be several times too narrow."]}, "run_times": {"this_property": ["r²SCAN relaxation in a fixed cell, 5 runs (23 atoms, 192 k-points, spin-polarised): from 42 s (2 steps) to 75 s (5 steps) on 16 vCPUs (AMD EPYC), summing to 4.8 min.", "r²SCAN single point with band energies, 3 runs (23 atoms, 192 k-points, bands at 18 k-points, spin-polarised): 25 to 30 s each on 16 vCPUs (AMD EPYC), summing to 81 s.", "Together these used 98 vCPU-minutes."]}}